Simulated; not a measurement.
{"formula": "Fe4(PO4)3", "space_group": "Cc", "property": "effective masses", "method": {"name": "r²SCAN+U without spin–orbit coupling or phonons, as the bare bands' conductivity masses, averaged over each edge's carriers at 300 K", "program": "The DFT code and BoltzTraP2 26.3.1"}, "notes": ["A carrier's mass is the harmonic mean over directions.", "The distance to the next band is the least at one k-point, among the states within 0.1 eV of the edge.", "The moments are held in their order, which a real crystal may have lost at 300 K. Another order, even of nearly the same energy, can halve or double a heavy mass.", "Values are capped at 50 mₑ. A heavier mass is only rough, and the interpolation's noise can make it far too light.", "These masses can depend strongly on the U, and with the same U two codes differed by a quarter in one of our tests. Real carriers in such a crystal may hop as small polarons, which are left out.", "The remaining notes are on the crystal's structure and ground state.", "In our tests on oxides, the gap in r²SCAN with a U missed measured ones by 0.5 eV on average, and was about as often too wide as too narrow.", "r²SCAN+U can choose the wrong magnetic order, or give one to a crystal that really has none."], "caution": "Some of these results are doubtful; see the notes after them.", "values": {"electron_mass_mₑ": "over 50", "electron_masses_by_direction_mₑ": {"along c": 28, "normal to the bc plane": "over 50", "along b": "over 50"}, "electron_density_of_states_mass_mₑ": 22, "effective_density_of_conduction_states_at_300_K_per_cm3": 2.6e+21, "distance_to_the_next_conduction_band_of_its_spin_eV": 0.0, "hole_mass_mₑ": "over 50", "hole_masses_by_direction_mₑ": {"along c": 32, "normal to the bc plane": "over 50", "along b": "over 50"}, "hole_density_of_states_mass_mₑ": 18, "effective_density_of_valence_states_at_300_K_per_cm3": 1.9e+21, "distance_to_the_next_valence_band_of_its_spin_eV": 0.0}, "structure": {"cell": {"a": 12.088, "b": 12.665, "c": 6.497, "beta": 115.03}, "sites": [["Fe", "4a", 0, 0.0037, 0], ["Fe", "4a", 0.0038, 0.2553, 0.0102], ["Fe", "4a", 0.2171, 0.3543, 0.8828], ["Fe", "4a", 0.2919, 0.154, 0.6472], ["P", "4a", 0.0076, 0.2101, 0.513], ["P", "4a", 0.2447, 0.3811, 0.3954], ["P", "4a", 0.2676, 0.1078, 0.135], ["O", "4a", 0.0491, 0.2756, 0.7284], ["O", "4a", 0.1074, 0.1303, 0.5141], ["O", "4a", 0.1293, 0.1074, 0.0755], ["O", "4a", 0.1655, 0.3357, 0.1585], ["O", "4a", 0.21, 0.4916, 0.4278], ["O", "4a", 0.2341, 0.3072, 0.5765], ["O", "4a", 0.2877, 0.1741, 0.9546], ["O", "4a", 0.3143, 0.0045, 0.6451], ["O", "4a", 0.3351, 0.161, 0.3703], ["O", "4a", 0.3821, 0.3792, 0.4329], ["O", "4a", 0.409, 0.3716, 1.0014], ["O", "4a", 0.4642, 0.2193, 0.8009]], "relaxed_in": "r²SCAN+U (U = 2.5 eV on Fe)", "starting_structure": "a calculated one from the Materials Project"}, "ground_state": {"method": "r²SCAN+U", "program": "dft", "energy_above_hull_meV_per_atom": 16, "magnetic_order": "antiferromagnetic"}, "notes_on_the_results": {"notes": ["Electrons: 28.2 mₑ along c, over 860 normal to the bc plane and over 860 along b, with a harmonic mean of 82. Their density-of-states mass, with all bands and valleys, is 21.9 mₑ. Two bands of one spin meet at the edge, to within 5 meV.", "Holes: 32.2 mₑ along c, 220 normal to the bc plane and over 11000 along b, with a harmonic mean of 84. Their density-of-states mass, with all bands and valleys, is 17.6 mₑ. At the edge's own wavevector, the next band of its spin lies 0.02 eV lower. Among the states within 0.1 eV of the edge, that vertical distance falls to zero.", "The magnetic cell is twice as large as the crystal's primitive cell. That folds the bands, so the next band can be the same one, brought from another wavevector."], "on_the_method": {"known_error": "We have no test on magnets or on bands as narrow as its electrons' and holes', whose masses depend strongly on the functional and the U, and whose real carriers often hop as small polarons."}}, "run_times": {"this_property": ["r²SCAN+U single point with band energies, 7 runs (76 atoms, 48 k-points, spin-polarised): from 2.2 min (bands at 1 k-point) to 12 min (bands at 160 k-points) on 16 vCPUs (AMD EPYC), summing to 54 min.", "BoltzTraP2, band interpolation and Boltzmann transport (76 atoms, 20 bands, 24 irreducible k-points): 4 s on 4 vCPUs (Intel Xeon).", "Together these used 14 vCPU-hours."]}}